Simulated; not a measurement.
{"formula": "CsNiH3", "space_group": "P6_3/mmc", "property": "orbital make-up of the electronic states", "method": {"name": "r²SCAN, with Löwdin's projections of the states", "program": "our DFT code", "known_error": "In our tests on 61 crystals, our DFT code and VASP agreed within 0.05 eV on a centre and 1 point on a share nine times in ten, but another choice of orbitals often changes a share by 10 to 60% of itself, and typically moves a centre by 0.1 eV, or by 0.3 for an early metal's d and 0.7 for a metal's p."}, "notes": ["Our DFT code projects the states on free atoms' orbitals, made orthogonal by Löwdin's method, and our own script averages over energy, so counts and shares are approximate.", "A shell's centre is the mean energy of the middle 80% of its filled states, over all its element's atoms, and its marks are the means around their 10% and 90% points. Its count includes its share of the bonds, so a formally empty shell has one too.", "Energies are from the valence-band top, and states are counted down to −12 eV, or −17 for Cs 5p. A shell may have gaps between its marks, so its centre is a mean and needn't be a level. Weight in a distant band can pull a mark far out, and the centre too.", "The shares of the highest filled and the lowest empty state are means over any states that are degenerate with them. Those within 0.3 eV can differ, since a flatter band nearby can outweigh that state.", "The rest of the states lies in shells that aren't named, such as most elements' outer s, or in no orbital, as between the atoms. Most metals' empty p shells aren't projected on, so their neighbours' counts and shares take in part of that weight.", "The empty d shell of Cs isn't projected on, so the other atoms' shares take in part of that weight.", "These states are calculated without spin–orbit coupling, which would split Cs 5p.", "The remaining notes are on the crystal's structure and ground state.", "r²SCAN can choose the wrong magnetic order, or give one to a crystal that really has none."], "caution": "The crystal's structure or ground state is in some doubt; see the notes after the results.", "structure": {"cell": {"a": 6.197, "c": 4.658}, "sites": [["Cs", "2c", "1/3", "2/3", 0.25], ["Ni", "2a", 0, 0, 0], ["H", "6h", 0.8869, 0.7738, 0.25]], "relaxed_in": "r²SCAN", "starting_structure": "a calculated one, made by putting other elements into a structure from the Materials Project or the Crystallography Open Database and relaxing it with the learned potential PET-OMat"}, "values": {"filled_shells": {"Cs 5p": {"electrons_per_atom": 6.0, "centre_eV": -9.48, "lower_mark_eV": -9.9, "upper_mark_eV": -8.9}, "Ni 3d": {"electrons_per_atom": 8.8, "centre_eV": -1.98, "lower_mark_eV": -4.8, "upper_mark_eV": -0.6}, "H 1s": {"electrons_per_atom": 1.4, "centre_eV": -4.47, "lower_mark_eV": -7.5, "upper_mark_eV": -1.5}}, "shares_within_0.3_eV_of_the_valence_band_top_percent": {"Ni 3d": 49, "H 1s": 39, "the rest": 12}, "shares_within_0.3_eV_of_the_conduction_band_bottom_percent": {"Ni 3d": 54, "H 1s": 28, "the rest": 18}, "shares_of_the_highest_filled_state_percent": {"H 1s": 48, "Ni 3d": 42, "the rest": 10}, "shares_of_the_lowest_empty_state_percent": {"Ni 3d": 58, "H 1s": 25, "the rest": 17}}, "ground_state": {"method": "r²SCAN", "program": "our DFT code", "energy_above_hull_meV_per_atom": 0, "magnetic_order": "antiferromagnetic"}, "notes_on_the_results": {"notes": ["The highest energy at which Cs 5p holds most of the states is −9.06 eV, and the next band begins 0.60 eV above that.", "The remaining notes are on the crystal's structure and ground state.", "Without a U, the gap in r²SCAN of a compound with moments on an open d shell can be several times too narrow."]}, "run_times": {"this_property": ["Our DFT code, r²SCAN single point with density of states (10 atoms, 150 k-points, 1,452-point k-mesh for the density of states, spin-polarised): 18 s on 16 vCPUs (AMD EPYC)."]}}